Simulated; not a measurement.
{"formula": "Y3Ag3TeS8", "space_group": "R-3m", "property": "spin–orbit splittings at the band edges", "method": {"name": "r²SCAN with spin–orbit coupling", "program": "dft", "known_error": "In our tests on 11 semiconductors with no atom heavier than tellurium, r²SCAN's split-off energies were typically 5% under the measured ones (in Carrier and Wei, arXiv:cond-mat/0403409), while its gaps are usually too narrow, and its spin splittings have had only one test against measurement (Sakano et al., arXiv:1205.3005)."}, "notes": ["The bands, and so the gap, were made self-consistent with spin–orbit coupling, with no atom moved.", "The crystal has an inversion, which with time reversal keeps every level twofold, so no band's spins are split.", "Coordinates of k are in the reciprocal axes of the conventional cell.", "The remaining notes are on the crystal's structure and ground state.", "r²SCAN puts Cu's and Ag's filled d levels too high, so such a compound's gap is typically 0.6 to 1.1 eV too narrow, and can close."], "values": {"r²SCAN_gap_without_the_coupling_eV": 1.65, "r²SCAN_gap_with_the_coupling_eV": 1.6, "valence_top_at": "zone-boundary point k = (0.5, 0, 0.5)", "conduction_bottom_at": "zone-boundary point k = (0.5, 0, 0.5)", "valence_spin_splitting_meV": 0, "valence_spin_splitting_coefficient_α_eV_Å": 0, "conduction_spin_splitting_meV": 0, "conduction_spin_splitting_coefficient_α_eV_Å": 0}, "structure": {"cell": {"a": 7.95, "c": 18.737}, "sites": [["Ag", "9d", 0.5, 0, 0.5], ["Y", "9e", 0.5, 0, 0], ["Te", "3a", 0, 0, 0], ["S", "6c", 0, 0, 0.2542], ["S", "18h", 0.1614, 0.8386, 0.0786]], "relaxed_in": "r²SCAN", "starting_structure": "a calculated one from the Alexandria database"}, "ground_state": {"method": "r²SCAN", "program": "dft", "energy_above_hull_meV_per_atom": 51, "magnetic_order": "none"}, "notes_on_the_results": {"notes": ["Without the coupling, neither edge is a threefold level that lies clear of the other bands, so no split-off energy is given."]}, "run_times": {"this_property": ["r²SCAN+SOC single point with band energies (15 atoms, 3×3×3 k-mesh, with a search for the band edges over many further k-points): 10 s on 16 vCPUs (AMD EPYC)."]}}